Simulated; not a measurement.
{"formula": "Ba2GaAl3", "space_group": "Pmm2", "property": "electric field gradients and quadrupole couplings", "method": {"name": "r²SCAN", "program": "dft", "known_error": "In our tests on 74 crystals, none a known magnet or with a U, 83 quadrupole couplings lay typically 10% from the measured ones, but small ones can be far off, and in four salts with nearly degenerate d orbitals Fe's Mössbauer splittings were mostly 1.6 to 3 times too large."}, "notes": ["The gradients are for atoms at rest. Vzz is the tensor's principal value of largest size. A coupling is the size of eQVzz/h, for the isotope's tabulated quadrupole moment Q (Stone, IAEA, INDC(NDS)-0833, 2021). A site's number counts its element's sites in the structure's order.", "The gradients are those of the magnetic state, whose order, uneven filling of the orbitals or slight distortion can give a site a gradient or an asymmetry that the structure's symmetry forbids. Where it makes a site's atoms differ, the largest is given. An NQR line leaves out the hyperfine field of that order, which would split it."], "caution": "Some of these results are doubtful; see the notes after them.", "structure": {"cell": {"a": 4.533, "b": 5.158, "c": 7.867}, "sites": [["Ba", "1a", 0, 0, 0], ["Ba", "1c", 0.5, 0, 0.4949], ["Ga", "1b", 0, 0.5, 0.3309], ["Al", "1b", 0, 0.5, 0.6593], ["Al", "1d", 0.5, 0.5, 0.1679], ["Al", "1d", 0.5, 0.5, 0.8306]], "relaxed_in": "r²SCAN", "starting_structure": "a calculated one from the Alexandria database"}, "values": {"sites": {"Ba1": {"Vzz_1e21_V_per_m2": -5.51, "asymmetry": 0.08, "isotope": "137Ba", "quadrupole_coupling_size_MHz": 31.4, "highest_NQR_line_MHz": 15.7}, "Ba2": {"Vzz_1e21_V_per_m2": -5.66, "asymmetry": 0.07, "isotope": "137Ba", "quadrupole_coupling_size_MHz": 32.3, "highest_NQR_line_MHz": 16.2}, "Ga": {"Vzz_1e21_V_per_m2": 6.41, "asymmetry": 0.04, "isotope": "69Ga", "quadrupole_coupling_size_MHz": 26.5, "highest_NQR_line_MHz": 13.2}, "Al1": {"Vzz_1e21_V_per_m2": 2.44, "asymmetry": 0.11, "Vzz_axis": "along b", "isotope": "27Al", "quadrupole_coupling_size_MHz": 8.65, "highest_NQR_line_MHz": 2.59}, "Al2": {"Vzz_1e21_V_per_m2": 2.12, "asymmetry": 0.15, "Vzz_axis": "along b", "isotope": "27Al", "quadrupole_coupling_size_MHz": 7.52, "highest_NQR_line_MHz": 2.25}, "Al3": {"Vzz_1e21_V_per_m2": 2.38, "asymmetry": 0.02, "Vzz_axis": "along b", "isotope": "27Al", "quadrupole_coupling_size_MHz": 8.43, "highest_NQR_line_MHz": 2.53}}}, "ground_state": {"method": "r²SCAN", "program": "dft", "energy_above_hull_meV_per_atom": 25, "magnetic_order": "ferrimagnetic"}, "notes_on_the_results": {"notes": ["By Löwdin's projections, Al1's p orbital along the axis of Vzz holds 0.71 electrons, and the two across it 0.76 each on average; Al2's p orbital along the axis of Vzz holds 0.71 electrons, and the two across it 0.74 each on average; Al3's p orbital along the axis of Vzz holds 0.73 electrons, and the two across it 0.79 each on average. These counts move charge from anions to cations, so they compare only between sites with like neighbours, and to about 0.03 electron. In our tests an imbalance of under 0.2 electron followed the gradient poorly.", "At Ba1, Ba2 and Ga, a coarser mesh of k-points may change the gradient by up to a quarter, or by 0.04 × 10²¹ V/m² where it is small.", "The remaining notes are on the crystal's structure and ground state.", "DFT often gives a metal weak moments that the real one lacks, so this one's may not be real."]}, "run_times": {"this_property": ["r²SCAN single point with electric field gradients, 2 runs (6 atoms, spin-polarised): 41 s (980 k-points) and 69 s (2,184 k-points) on 16 vCPUs (AMD EPYC).", "r²SCAN single point (6 atoms, 490 k-points, spin-polarised): 69 s on 4 vCPUs (AMD EPYC).", "Together these used 34 vCPU-minutes."]}}